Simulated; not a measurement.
{"series": "the reactions of one O vacancy (at O65, a vacancy of O) in a stack of amorphous HfO₂ on amorphous In₃GaZn₂O₈, by the reagent", "what_changes": "the reagent", "about": "These values are gathered from the members' own records, and the series may have further members that aren't given here. A pair of members is compared in the methods that have both. The methods disagree on it if two put it in opposite orders, each by more than any stated margin, and it's otherwise too close to tell if one is within that margin. Signs are counted likewise. A percentage is null where the mean size is within the margin. Agreement between methods doesn't show that they're right.", "quantities": [{"quantity": "the barrier from the start, in eV", "methods_and_checks": ["Plane-wave PAW DFT, with waves that fade out about a cutoff of 510 eV and end at 561, the one k-point (¼, ¼, ¼) and 0.01 eV of Gaussian smearing. A learned potential proposed each route, and r²SCAN and HSE06 each relaxed its ends and its elastic band, unless a member's note says otherwise. The other hybrids are single points on HSE06's path, and the other functionals on r²SCAN's. Each member has its own lowest route, so the partner atoms can differ, as well as what the series changes. A route has a start and an end. Each is this route's own local minimum, with the reactants or the products side by side, and their lowest form can lie well under it. Against 10 measured activation energies of H₂'s reaction with dangling bonds and of the H's loss, with zero-point terms, HSE06 was 0.35 eV off on average (16% of their size). That missed our marks, but beat predicting no change between like cases. The others' mean misses were: HISS 0.36 eV (17%), r²SCAN 0.39 eV (18%). At the Si and Ge of a channel, its barriers counted from H₂ in the gas were on average 0.33 eV too low (21%), and its energies to free an H atom 0.48 eV too high (18%). Some of the measured barriers count from H₂ dissolved in the oxide, which could move that first error by 0.1 eV (6%) either way. Those are all in Si, SiGe, SiC or SiO₂, and no other material's, passivant's or step's energy was checked."], "members": [{"member": "H that leaves", "note": "The step is H in the O vacancy → the vacancy + H on a nearby anion, in a cell of charge +1. The two paths differ in whether Zn49–O99 changes, so some of the functionals' spread may come from that.", "HSE06": 1.27, "HISS": 1.39, "r²SCAN": 1.32}, {"member": "a proton that strips its H", "note": "The step is H in the O vacancy + H on a nearby anion → the vacancy + H₂, in a cell of charge +2. In r²SCAN the program warned that an end may lie above its minimum, which would make the barrier from it too low. In r²SCAN another route's start, with the reactants placed otherwise, lies 0.14 eV under this one's, so the barrier from there is that much higher. The two paths differ in whether In29–O209 changes, so some of the functionals' spread may come from that.", "HSE06": 1.31, "HISS": 1.21, "r²SCAN": 1.33}], "agreement": {"margin": 0.05, "all methods": {"on_each_member's_sign": {"agree": 2, "disagree": 0}, "on_each_pair's_order": {"agree": 0, "disagree": 0, "too_close_to_tell": 1}}, "HISS against HSE06": {"on_each_member's_sign": {"agree": 2, "disagree": 0}, "on_each_pair's_order": {"agree": 0, "disagree": 0, "too_close_to_tell": 1}, "mean_difference": 0.01, "mean_absolute_difference_as_percent_of_the_mean_size": 8.5, "mean_absolute_difference_in_changes_between_members_as_percent_of_their_mean_size": null}, "r²SCAN against HSE06": {"on_each_member's_sign": {"agree": 2, "disagree": 0}, "on_each_pair's_order": {"agree": 0, "disagree": 0, "too_close_to_tell": 1}, "mean_difference": 0.035, "mean_absolute_difference_as_percent_of_the_mean_size": 2.7, "mean_absolute_difference_in_changes_between_members_as_percent_of_their_mean_size": null}}}, {"quantity": "the reverse barrier, in eV", "methods_and_checks": [{"for": ["H that leaves", "a proton that strips its H"], "about": "Plane-wave PAW DFT, with waves that fade out about a cutoff of 510 eV and end at 561, the one k-point (¼, ¼, ¼) and 0.01 eV of Gaussian smearing. A learned potential proposed each route, and r²SCAN and HSE06 each relaxed its ends and its elastic band, unless a member's note says otherwise. The other hybrids are single points on HSE06's path, and the other functionals on r²SCAN's. Each member has its own lowest route, so the partner atoms can differ, as well as what the series changes. A route has a start and an end. Each is this route's own local minimum, with the reactants or the products side by side, and their lowest form can lie well under it. Against 10 measured activation energies of H₂'s reaction with dangling bonds and of the H's loss, with zero-point terms, HSE06 was 0.35 eV off on average (16% of their size). That missed our marks, but beat predicting no change between like cases. The others' mean misses were: HISS 0.36 eV (17%), r²SCAN 0.39 eV (18%). At the Si and Ge of a channel, its barriers counted from H₂ in the gas were on average 0.33 eV too low (21%), and its energies to free an H atom 0.48 eV too high (18%). Some of the measured barriers count from H₂ dissolved in the oxide, which could move that first error by 0.1 eV (6%) either way. Those are all in Si, SiGe, SiC or SiO₂, and no other material's, passivant's or step's energy was checked."}, {"for": ["H₂"], "about": "Plane-wave PAW DFT, with waves that fade out about a cutoff of 510 eV and end at 561, the one k-point (¼, ¼, ¼) and 0.01 eV of Gaussian smearing. A learned potential proposed each route, and r²SCAN and HSE06 each relaxed its ends and its elastic band, unless a member's note says otherwise. The other hybrids are single points on HSE06's path, and the other functionals on r²SCAN's. Each member has its own lowest route, so the partner atoms can differ, as well as what the series changes. A route has a start and an end. Each is this route's own local minimum, with the reactants or the products side by side, and their lowest form can lie well under it. A site alone was relaxed once from the clean stack's structure, with no search for lower forms. Against 10 measured activation energies of H₂'s reaction with dangling bonds and of the H's loss, with zero-point terms, HSE06 was 0.35 eV off on average (16% of their size). That missed our marks, but beat predicting no change between like cases. The others' mean misses were: HISS 0.36 eV (17%), r²SCAN 0.39 eV (18%). At the Si and Ge of a channel, its barriers counted from H₂ in the gas were on average 0.33 eV too low (21%), and its energies to free an H atom 0.48 eV too high (18%). Some of the measured barriers count from H₂ dissolved in the oxide, which could move that first error by 0.1 eV (6%) either way. Those are all in Si, SiGe, SiC or SiO₂, and no other material's, passivant's or step's energy was checked."}]}, {"quantity": "the reaction energy, in eV", "methods_and_checks": ["Plane-wave PAW DFT, with waves that fade out about a cutoff of 510 eV and end at 561, the one k-point (¼, ¼, ¼) and 0.01 eV of Gaussian smearing. A learned potential proposed each route, and r²SCAN and HSE06 each relaxed its ends and its elastic band, unless a member's note says otherwise. The other hybrids are single points on HSE06's path, and the other functionals on r²SCAN's. Each member has its own lowest route, so the partner atoms can differ, as well as what the series changes. A route has a start and an end. Each is this route's own local minimum, with the reactants or the products side by side, and their lowest form can lie well under it. Against 10 measured activation energies of H₂'s reaction with dangling bonds and of the H's loss, with zero-point terms, HSE06 was 0.35 eV off on average (16% of their size). That missed our marks, but beat predicting no change between like cases. The others' mean misses were: HISS 0.36 eV (17%), r²SCAN 0.39 eV (18%). At the Si and Ge of a channel, its barriers counted from H₂ in the gas were on average 0.33 eV too low (21%), and its energies to free an H atom 0.48 eV too high (18%). Some of the measured barriers count from H₂ dissolved in the oxide, which could move that first error by 0.1 eV (6%) either way. Those are all in Si, SiGe, SiC or SiO₂, and no other material's, passivant's or step's energy was checked."], "members": [{"member": "H that leaves", "note": "The step is H in the O vacancy → the vacancy + H on a nearby anion, in a cell of charge +1. The two paths differ in whether Zn49–O99 changes, so some of the functionals' spread may come from that.", "HSE06": 0.6, "HISS": 0.65, "r²SCAN": 0.77}, {"member": "a proton that strips its H", "note": "The step is H in the O vacancy + H on a nearby anion → the vacancy + H₂, in a cell of charge +2. In r²SCAN the program warned that an end may lie above its minimum, which would make the barrier from it too low. In r²SCAN another route's start, with the reactants placed otherwise, lies 0.14 eV under this one's, so the barrier from there is that much higher. The two paths differ in whether In29–O209 changes, so some of the functionals' spread may come from that.", "HSE06": 0.53, "HISS": 0.31, "r²SCAN": 0.59}], "agreement": {"margin": 0.05, "all methods": {"on_each_member's_sign": {"agree": 2, "disagree": 0}, "on_each_pair's_order": {"agree": 1, "disagree": 0}}, "HISS against HSE06": {"on_each_member's_sign": {"agree": 2, "disagree": 0}, "on_each_pair's_order": {"agree": 1, "disagree": 0}, "mean_difference": -0.085, "mean_absolute_difference_as_percent_of_the_mean_size": 23.9, "mean_absolute_difference_in_changes_between_members_as_percent_of_their_mean_size": 385.7}, "r²SCAN against HSE06": {"on_each_member's_sign": {"agree": 2, "disagree": 0}, "on_each_pair's_order": {"agree": 1, "disagree": 0}, "mean_difference": 0.115, "mean_absolute_difference_as_percent_of_the_mean_size": 20.4, "mean_absolute_difference_in_changes_between_members_as_percent_of_their_mean_size": 157.1}}}]}